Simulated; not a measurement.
{"step": "H2O* → OH* + H*", "face": "Ru(0001)", "about": "Part of a network of reactions for the thermal atomic layer deposition of Ru on itself. The slab was cut from the crystal at rev-vdW-DF2's lattice (a = 2.711, c = 4.276 Å), and is 6.4 Å thick, with its lowest 50% of atoms held. In rev-vdW-DF2's tests of this slab with Cl, CO and an adatom, a finer k-mesh than the energies' moved an energy of adsorption by up to 0.01 eV (0.5%), a wider cell (where the site was the same) by 0.01 eV (0.6%), and more held layers by 0.07 eV (3.3%), where the percentages are of those energies' mean size.", "method": "Plane-wave PAW DFT in our DFT code. rev-vdW-DF2 made the structures and vibrations, from starts that learned potentials proposed, and r²SCAN+rVV10, optB88-vdW and RPBE are single points on those structures. optB88-vdW is close kin to rev-vdW-DF2, so their agreement shows little, and RPBE has no dispersion, so it binds large fragments too weakly. A star marks what is adsorbed. Each fragment is alone in its cell on a clean face, where a film that grows is crowded and rough. Energies are electronic, with no zero-point energy unless they say so. The slab is Ru64, with its lowest 32 atoms held, in a cell of 1.02 nm² by 22.5 Å, with a dipole correction. Its k-mesh is 2×2 shifted for structures and 3×3 shifted for energies, which are extrapolated from a Gaussian smearing of 0.2 eV. Each energy had a search for lower electronic states. rev-vdW-DF2's also tested for a magnet, and the other methods have spin only where it found one. Wavenumbers are with the slab held still, so by the reduced mass the stretch of a bond to one of its atoms is too low, by up to about half where that atom is much the lighter. Reactants and products are each at their lowest found, and apart, from runs that aren't among those timed here. Free molecules and solids were relaxed in rev-vdW-DF2 too, in cells and meshes of their own, and each method has one cutoff for them and the slab. Atoms count as bonded within 1.22 times the sum of their covalent radii plus 0.1 Å, and hollows of different stacking aren't told apart.", "search": "The learned potential PET-MAD began 18 scans and 40 guesses with the bonds half made, and refined the lowest, which it also tried at 24 other places. Another learned potential climbed from 32 copies of the lowest tops. DFT tried 2 of the lowest paths, and a lower one may exist. Moves between sites and conformers are taken to be faster than the step. One calculator jumped between all these structures, which is the likely cause of any warning on its trajectory's energy.", "known_errors": ["Against 15 barriers of small molecules on Ru, Rh, Ir and NiAl, derived from measurements (three are those of functionals that match molecular beams, one of them RPBE), the mean absolute error was 0.41 eV (46% of the mean size) in rev-vdW-DF2, 0.50 (55%) in r²SCAN+rVV10, 0.35 (39%) in optB88-vdW and 0.16 (18%) in RPBE. On average rev-vdW-DF2 put the 7 from the gas 0.56 eV (77%) too low, the 5 splittings on the surface 0.29 eV (31%) too low and the 3 recombinations 0.28 eV (22%) too high. In rev-vdW-DF2, 29 differences between them of over 0.2 eV (0.87 on average) were 58% off, and 86% had the right sign. So rev-vdW-DF2 missed our pass mark (0.2 eV and 25%, with differences under 50% off and 85% right in sign). RPBE met it. Trends between faces are barely tested. No measured case had a halogen, a precursor or a large ligand, or was on Mo or a silicide.", "A random 162 steps were searched again on PET-MAD alone, about three times as hard and from another seed. In rev-vdW-DF2 its top was over 0.1 eV lower (about 14% of a typical barrier) in 24, and that much higher in 11. Only 10 of the lower ones were converged saddles that lead to the products, and those were at most 0.5 eV lower.", "As a test of the program alone, VASP made r²SCAN+rVV10 single points on the same structures for 1099 steps of smaller fragments without spin. Its barriers differed from our DFT code's by a mean 0.004 eV (0.6% of their mean size), and by at most 0.03."], "outcome": "The top is a saddle that was converged on DFT's forces, with a negative curvature along its mode. DFT relaxations from its two sides gave the structures before and after it. Those could stop at 0.05 eV/Å, so either may be a shelf and no true minimum.", "top_above_the_reactants_eV": {"rev-vdW-DF2": 0.81, "r²SCAN+rVV10": 0.87, "optB88-vdW": 0.84, "RPBE": 0.89, "range": "0.08 eV, 9% of their mean size (0.06 eV without RPBE)"}, "top_above_the_free_molecule_eV": {"rev-vdW-DF2": 0.2, "r²SCAN+rVV10": 0.12, "optB88-vdW": 0.23, "RPBE": 0.72, "range": "0.60 eV, 189% of their mean size (0.11 eV without RPBE)", "signs": "agree"}, "reaction_energy_eV": {"rev-vdW-DF2": -0.53, "r²SCAN+rVV10": -0.62, "optB88-vdW": -0.49, "RPBE": -0.28, "range": "0.34 eV, 71% of their mean size (0.13 eV without RPBE)", "signs": "agree"}, "rates": {"about": "By transition-state theory, at kT/h over the highest in free energy of the top and the two sides, with no tunnelling, diffusion or count of equivalent paths. Where two fragments meet, a constant is per site, and is to be multiplied by both coverages. The adsorbate's atoms vibrate harmonically on a rigid slab, with imaginary modes and those under 50 cm⁻¹ raised to that, which understates the entropy of what is loosely bound.", "°C": [200, 300, 400], "forward": {"rev-vdW-DF2_zero_point_change_to_the_top_eV": -0.21, "rev-vdW-DF2_prefactor_over_the_top_at_300_°C_per_s": "1.0e+12", "log10_rate_constant_per_s": {"rev-vdW-DF2": [5.6, 6.7, 7.6], "r²SCAN+rVV10": [4.9, 6.2, 7.1], "optB88-vdW": [5.3, 6.5, 7.3], "RPBE": [4.7, 6.0, 6.9], "range": [0.9, 0.7, 0.7], "range_without_RPBE": [0.7, 0.5, 0.5]}}, "backward": {"rev-vdW-DF2_zero_point_change_to_the_top_eV": -0.07, "rev-vdW-DF2_prefactor_over_the_top_at_300_°C_per_s": "2.5e+13", "log10_rate_constant_per_s": {"rev-vdW-DF2": [-0.1, 2.3, 4.0], "r²SCAN+rVV10": [-1.8, 0.9, 2.8], "optB88-vdW": [0.0, 2.4, 4.1], "RPBE": [1.6, 3.8, 5.3], "range": [3.4, 2.9, 2.5], "range_without_RPBE": [1.8, 1.5, 1.3]}}, "from_the_gas": {"about": "Of an ideal gas that is trapped at every collision, and then either leaves or takes this step, on 15 sites a nm².", "collisions_per_site_and_s_at_10_Pa": [19000.0, 17000.0, 16000.0], "log10_chance_per_collision": {"rev-vdW-DF2": [-3.4, -3.2, -3.0], "r²SCAN+rVV10": [-2.6, -2.6, -2.5], "optB88-vdW": [-3.8, -3.5, -3.3], "RPBE": [-8.9, -7.8, -6.9], "range": [6.3, 5.2, 4.4], "range_without_RPBE": [1.2, 0.9, 0.8]}}}, "in_rev-vdW-DF2": {"apart": {"H2O*": "O to 1 Ru", "H*": "H to 3 Ru", "OH*": "O to 3 Ru"}, "along_the_path": {"before": {"eV_against_the_top_on_the_structures_mesh": -0.81, "parting_O1–H2_Å": 0.98, "bonded": "O to 1 Ru"}, "top": {"eV_against_the_top_on_the_structures_mesh": 0.0, "parting_O1–H2_Å": 1.45, "bonded": "O to 1 Ru; H to 2 Ru"}, "after": {"eV_against_the_top_on_the_structures_mesh": -1.13, "parting_O1–H2_Å": 2.97, "bonded": "O to 2 Ru; H to 3 Ru"}}, "at_the_top": {"bonds_to_the_slab_Å": {"O1–Ru(s)": [2.1], "H2–Ru(s)": [1.96, 2.01]}, "own_bonds_Å": {"O1–H3": 0.98}, "bader_charge_e": -0.37, "bader_charges_e": {"O1": -0.99, "H2": 0.09, "H3": 0.54}, "work_function_eV": {"clean": 5.3, "with_it": 5.24}, "d_band_centre_of_the_bonded_atoms_when_clean_eV": -1.46, "largest_move_of_a_slab_atom_Å": 0.05, "wavenumbers_cm-1": "1143i 110 140 393 427 673 724 824 3571", "structure_Å": "O1 0.00 0.00 2.05; H2 -1.01 0.73 1.31; H3 0.55 0.69 2.48; Ru(s) 0.51 -0.18 0.03; Ru(s) -2.26 -0.16 0.01; Ru(s) -0.89 2.20 0.02"}}, "notes": ["No barrier was sought between the gas and its adsorbed state."], "run_times": ["a search for a fragment's poses with the learned potential PET-MAD (67 atoms): 61 s on 16 vCPUs (AMD EPYC).", "a search for a step's saddles with the learned potential PET-MAD (67 atoms): 296 s on 16 vCPUs (AMD EPYC).", "rev-vdW-DF2 search for a saddle and its ends in our DFT code, with the learned potential PET-MAD choosing the steps (67 atoms): 424 s on 16 vCPUs (AMD EPYC).", "rev-vdW-DF2 relaxation of a slab in our DFT code (64 atoms): 29 s on 16 vCPUs (AMD EPYC).", "rev-vdW-DF2 single point on a slab in our DFT code, with a search for lower electronic states, 3 runs (64 to 67 atoms): 16 to 310 s each on 16 vCPUs (AMD EPYC).", "r²SCAN+rVV10 single point on a slab in our DFT code, with a search for lower electronic states, 2 runs (64 to 67 atoms): 119 to 130 s each on 16 vCPUs (AMD EPYC).", "optB88-vdW single point on a slab in our DFT code, with a search for lower electronic states, 2 runs (64 to 67 atoms): 32 to 39 s each on 16 vCPUs (AMD EPYC).", "RPBE single point on a slab in our DFT code, with a search for lower electronic states, 2 runs (64 to 67 atoms): 24 to 25 s each on 16 vCPUs (AMD EPYC).", "searches for saddles and their ends with a learned potential, and not DFT (67 atoms): 14 s on one shared H100.", "rev-vdW-DF2 force constants of an adsorbate by finite differences in our DFT code (67 atoms): 150 s on 16 vCPUs (AMD EPYC)."]}